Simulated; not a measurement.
{"formula": "Hf2AsP", "space_group": "R3m", "property": "plasma frequency and Fermi velocity", "method": {"name": "r²SCAN", "program": "The DFT code and BoltzTraP2 26.3.1", "known_error": "In our tests on 28 metals, its plasma frequencies missed the measured ones by 13% in the median and were mostly too high, most of all in the magnets Fe and FeSn, at 1.7 and 2.6 times the measured."}, "notes": ["BoltzTraP2 interpolated the bands from 6228 irreducible k-points. The sums over the Fermi surface are at 300 K, without spin–orbit coupling. The plasma frequency is Drude's, unscreened. All electrons are taken to have one mean free path λ, which isn't calculated. Correlations that make electrons heavier are left out."], "caution": "Some of these results are doubtful; see the notes after them.", "structure": {"cell": {"a": 3.678, "c": 19.212}, "sites": [["Hf", "3a", 0, 0, 0], ["Hf", "3a", 0, 0, 0.1832], ["As", "3a", 0, 0, 0.4238], ["P", "3a", 0, 0, 0.5927]], "relaxed_in": "r²SCAN", "starting_structure": "a calculated one from the Alexandria database"}, "values": {"plasma_frequency_eV": 1.4, "rms_fermi_velocity_1e5_m_per_s": 3.52, "resistivity_times_mean_free_path_1e-16_ohm_m2": 94.1, "lowest_plasma_frequency_eV": 0.99, "highest_plasma_frequency_eV": 1.56, "resistivity_times_mean_free_path_along_best_axis_1e-16_ohm_m2": 75.8, "resistivity_times_mean_free_path_along_worst_axis_1e-16_ohm_m2": 181}, "ground_state": {"method": "r²SCAN", "program": "dft", "energy_above_hull_meV_per_atom": 55, "magnetic_order": "none"}, "notes_on_the_results": {"notes": ["The plasma frequency is 1.56 eV in the ab plane and 0.99 along c, with a root mean square of 1.40. On their own k-mesh, these sums have 0.11 states per eV and atom at the Fermi level.", "The resistivity times λ is 75.8 × 10⁻¹⁶ Ω m² in the ab plane and 181 along c, with a harmonic mean of 94.1.", "In this method it has few carriers, whose number rests on a slight overlap of the bands, so these figures are only rough.", "The remaining notes are on the crystal's structure and ground state.", "The crystal lies 55 meV per atom above another structure of this formula, one built by analogy with a form of Hf₂SbP, in space group P6_3/mmc."]}, "run_times": {"this_property": ["r²SCAN single point with band energies, 7 runs (4 atoms, 578 k-points): from 19 s (bands at 132 k-points) to 40 s (bands at 728 k-points) on 4 vCPUs (Intel Xeon), summing to 3.2 min.", "r²SCAN single point with band energies, 3 runs (4 atoms, 578 k-points): from 32 s (bands at 2,128 k-points) to 55 s (bands at 3,114 k-points) on 16 vCPUs (Intel Xeon), summing to 2.3 min.", "BoltzTraP2, band interpolation and Boltzmann transport, 4 runs (4 atoms, 3 bands): from 4 s (132 irreducible k-points) to 31 s (2,128 irreducible k-points) on 4 vCPUs (AMD EPYC), summing to 46 s.", "BoltzTraP2, band interpolation and Boltzmann transport (4 atoms, 3 bands, 6,228 irreducible k-points): 3.0 min on 32 vCPUs (AMD EPYC).", "Together these used 2.5 vCPU-hours."]}}